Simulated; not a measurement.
{"formula": "Sr3Sc(BO3)3", "space_group": "R-3", "property": "vacancy", "of": {"defect": "Sr vacancy", "charge": 0}, "method": {"name": "r²SCAN supercell, relaxed in a fixed cell", "program": "dft", "known_error": "In 25 pure metals the vacancy's energy was 0.3 eV from the measured one on average and up to 1.1 eV off, and five vacancies other than O's in compounds with a gap were 0.2 to 1.1 eV too low; no alloy or metallic compound was checked, and of magnetic compounds only two oxides, whose O vacancies were 0.3 and 0.9 eV too high."}, "notes": ["It is in a supercell of 128 atoms that repeats every 12.1 Å.", "In the compound the chemical potential of Sr is at most its element's, and wherever it is lower, the vacancy costs less by as much.", "Only the neutral defect was calculated, though in a crystal with a gap a charged one may cost less.", "The remaining notes are on the crystal's structure and ground state.", "The gap in r²SCAN is typically 20 to 30% too narrow, by our tests."], "caution": "Some of these results are doubtful; see the notes after them.", "values": {"formation_energy_with_its_atom_put_in_its_element_eV": 10.18, "the_same_with_no_atom_moved_eV": 10.87, "element_as": "fcc Sr (space group Fm-3m, ferromagnetic in r²SCAN, unlike the real metal; the moments lower that metal by about 8 meV per Sr atom)", "change_of_net_moment_muB": 2.0}, "structure": {"cell": {"a": 12.119, "c": 9.193}, "sites": [["Sr", "18f", 0.0404, 0.4709, 0.3088], ["Sc", "3a", 0, 0, 0], ["Sc", "3b", 0, 0, 0.5], ["B", "18f", 0.0569, 0.1931, 0.2333], ["O", "18f", 0.006, 0.2646, 0.1857], ["O", "18f", 0.0338, 0.8788, 0.1394], ["O", "18f", 0.0526, 0.1645, 0.3799]], "relaxed_in": "r²SCAN", "starting_structure": "a measured one from the Crystallography Open Database"}, "ground_state": {"method": "r²SCAN", "program": "dft", "energy_above_hull_meV_per_atom": 0, "magnetic_order": "none"}, "notes_on_the_results": {"notes": ["Relaxing moves the nearest atoms: 9 O by up to 0.21 Å outwards; 2 B by 0.01 Å outwards on average.", "The crystal's gap in r²SCAN is 5.30 eV, and the vacancy leaves 2.0 empty states about 0.1 eV above the valence band.", "Many real oxides, nitrides and halides trap a hole on one or two anions beside a cation's vacancy, and a functional without exact exchange tends to spread it. So such a vacancy's empty levels may lie much deeper in the gap, and nothing here shows that it is a shallow acceptor.", "A learned potential (PET-OMat) gave DFT its first guess, and found no other low minimum by pushing the atoms around this vacancy. Four further starting structures for DFT had a new bond between two of the vacancy's anions. Those gave no clearly lower form. Also relaxed: the same site from a starting structure with bonded anions, 0.87 eV higher (its largest move is B's 0.79 Å and its shortest new contact is B–O at 1.47 Å)."]}, "run_times": {"this_property": ["The learned potential PET-OMat, relaxations of a supercell with a vacancy (127 atoms, 1 defect position): 91 s on 16 vCPUs (Intel Xeon).", "r²SCAN relaxation in a fixed cell, 10 runs (4 k-points): from 34 s (127 atoms, 5 steps) to 1.8 min (127 atoms, spin-polarised, 6 steps) on 16 vCPUs (AMD EPYC), summing to 12 min.", "r²SCAN single point, 13 runs: from 7 s (32 atoms, 4×4×4 k-mesh) to 4.9 min (127 atoms, 16 k-points, spin-polarised) on 16 vCPUs (AMD EPYC), summing to 14 min.", "r²SCAN single point (32 atoms, 16 k-points): 10 s on 4 vCPUs (AMD EPYC).", "Together these used 7.5 vCPU-hours.", "Its runs, timed or not, include those on the perfect crystal, but not any shared ones behind its element's energy."]}}